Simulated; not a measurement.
{"formula": "Pd2GeAs", "space_group": "Pmc2_1", "property": "plasma frequency and Fermi velocity", "method": {"name": "r²SCAN", "program": "The DFT code and BoltzTraP2 26.3.1", "known_error": "In our tests on 28 metals, its plasma frequencies missed the measured ones by 13% in the median and were mostly too high, most of all in the magnets Fe and FeSn, at 1.7 and 2.6 times the measured."}, "notes": ["BoltzTraP2 interpolated the bands from 1768 irreducible k-points. The sums over the Fermi surface are at 300 K, without spin–orbit coupling. The plasma frequency is Drude's, unscreened. All electrons are taken to have one mean free path λ, which isn't calculated. Correlations that make electrons heavier are left out."], "structure": {"cell": {"a": 3.702, "b": 6.296, "c": 5.724}, "sites": [["Pd", "2a", 0, 0.0558, 0], ["Pd", "2b", 0.5, 0.4472, 0.0119], ["Ge", "2a", 0, 0.3327, 0.3166], ["As", "2b", 0.5, 0.1696, 0.699]], "relaxed_in": "r²SCAN", "starting_structure": "a calculated one from the Open Quantum Materials Database"}, "values": {"plasma_frequency_eV": 4.88, "rms_fermi_velocity_1e5_m_per_s": 6.03, "resistivity_times_mean_free_path_1e-16_ohm_m2": 13.1, "lowest_plasma_frequency_eV": 4.46, "highest_plasma_frequency_eV": 5.48, "resistivity_times_mean_free_path_along_best_axis_1e-16_ohm_m2": 10.5, "resistivity_times_mean_free_path_along_worst_axis_1e-16_ohm_m2": 15.6}, "ground_state": {"method": "r²SCAN", "program": "dft", "energy_above_hull_meV_per_atom": 82, "magnetic_order": "none"}, "notes_on_the_results": {"notes": ["The plasma frequency is 5.48 eV along a, 4.62 along b and 4.46 along c, with a root mean square of 4.88. On their own k-mesh, these sums have 0.42 states per eV and atom at the Fermi level.", "The resistivity times λ is 10.5 × 10⁻¹⁶ Ω m² along a, 14.5 along b and 15.6 along c, with a harmonic mean of 13.1."]}, "run_times": {"this_property": ["r²SCAN single point with band energies (8 atoms, 320 k-points, bands at 105 k-points): 15 s on 4 vCPUs (AMD EPYC).", "r²SCAN single point with band energies, 7 runs (8 atoms, 320 k-points): from 16 s (bands at 270 k-points) to 62 s (bands at 884 k-points) on 16 vCPUs, summing to 3.7 min.", "BoltzTraP2, band interpolation and Boltzmann transport, 4 runs (8 atoms, 6 bands): from 4 s (105 irreducible k-points) to 18 s (1,768 irreducible k-points) on 4 vCPUs (AMD EPYC), summing to 33 s.", "Together these used 62 vCPU-minutes."]}}